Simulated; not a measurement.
{"formula": "TaRh2Cu", "space_group": "Fm-3m", "property": "optical response and colour of a metal", "method": {"name": "r²SCAN", "program": "dft", "known_error": "In our tests on 21 metals, its reflectance near 633 nm missed the measured one by 4 percentage points in the median, but by 19 to 28 in copper, TiN and AuAl₂, and in an earlier test by 38 in VN."}, "notes": ["The spectrum is that of independent particles, without local fields or spin–orbit coupling. The free electrons' damping isn't calculated, but taken as 0.1 eV. The transitions between bands are smeared by 0.1 eV, and their lifetimes, which would smooth peaks and dips, are left out.", "A reflectance is a flat surface's at normal incidence, and the colour is that of its mirror reflection in daylight. They and ε are means over polarisations. The film is free-standing and has that mean ε, and the sunlight is AM1.5G. The sphere is far smaller than the wavelength, and a value for a range is a mean over photon energy. The dip is the lowest clear local minimum from 390 to 750 nm, and its place is only rough.", "r²SCAN puts the filled d bands of Cu too high, so any transitions from them begin too low, in a true metal by some tenths of an eV.", "The lowest plasmon is taken as the first energy at which ε₁ rises through zero with an ε₂ under 2, or under 5 if that zero is sharp. The strongest peak of energy loss can lie far higher. Over 8 eV ε₁ often grazes zero, so the plasmon can be many eV wide, and another zero could have counted. Its energy hasn't been tested against measurement."], "values": {"unscreened_plasma_energy_of_free_electrons_eV": 3.58, "lowest_plasmon_eV": 14.38, "interband_onset_eV": null, "reflectance_percent": {"450 nm": 56, "550 nm": 48, "633 nm": 40, "650 nm": 44}, "permittivity_at_633_nm": {"ε1": 5.1, "ε2": 12}, "dip_in_reflectance": {"wavelength_nm": 620, "reflectance_percent": 39}, "interband_ε2": {"0.5 eV": 37, "0.75 eV": 44, "1 eV": 49, "1.25 eV": 44, "1.5 eV": 35, "2 eV": 12, "3 eV": 22, "5 eV": 9.1}, "colour_CIELAB": {"L*": 74, "a*": -4, "b*": -8, "C*": 9}, "sunlight_absorbed_by_an_opaque_piece_percent": 43, "daylight_through_a_10_nm_film_percent": 23, "absorption_of_a_small_sphere_in_water_um2_per_um3": {"400 to 700 nm": 9.6, "700 to 1350 nm": 4.0}, "mean_interband_ε2_from_800_to_2500_nm": 43}, "structure": {"cell": {"a": 6.095}, "sites": [["Ta", "4a", 0, 0, 0], ["Rh", "8c", 0.25, 0.25, 0.25], ["Cu", "4b", 0.5, 0.5, 0.5]], "relaxed_in": "r²SCAN", "starting_structure": "a calculated one from the Alexandria database"}, "ground_state": {"method": "r²SCAN", "program": "dft", "energy_above_hull_meV_per_atom": 0, "magnetic_order": "none"}, "notes_on_the_results": {"notes": ["The mean ε₁ first rises through zero at 0.48 eV, but with an ε₂ of 47 that is too damped to count as a plasmon. The lowest zero that is sharp, or has little loss, is the plasmon at 14.38 eV.", "Up to 8 eV, the mean ε₂ of the transitions between bands has local peaks of 49 at 1.0 eV, 28 at 2.6 eV, 27 at 3.8 eV and 11 at 5.8 eV. It is already over 1 at 0.3 eV, the lowest energy that is looked at, so no onset is given. A clear window, in which it stays under 1 just above the plasmon, is looked for only where the plasmon lies under 5 eV.", "Between 0.5 and 5 eV, a small sphere of it in water absorbs with its most prominent peak at 1.88 eV, where its cross-section for each volume is 14 μm² per μm³ and ε is 0.41 + 14i. By 5 eV that cross-section has risen further, to 55. The sphere's plasmon needs ε₁ near −3.5 and a small ε₂.", "The remaining notes are on the crystal's structure and ground state.", "The crystal's relaxation began in space group I4/mmm with 4 atoms in the primitive cell, and ended within 0.03 Å of the higher symmetry of space group Fm-3m."]}, "run_times": {"this_property": ["r²SCAN single point with independent-particle optics (4 atoms, 10×10×10 k-mesh, 34 empty bands, k·p interpolation between the k-points): 7.5 min on 4 vCPUs (Intel Xeon)."]}}